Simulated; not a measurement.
{"material": "amorphous Nb₂O₅", "defect": "interstitial Ni", "method": "These results are calculated by density functional theory, in the hybrid HSE06 unless a key names another functional. The film is modelled by 6 periodic cells, with no surface, which were chosen from 8 for a low energy and a wide gap. First the learned potential PET-MAD-S 1.6 quenched them from the melt at about 60 K/ps, with springs to keep hot anions from pairing. r²SCAN then aged each by keeping whichever of over 100 local disturbances lowered it, and r²SCAN+rVV10 relaxed it to zero stress. Plain r²SCAN then relaxed its atoms once more. Each site is a random hollow of a cell. The film only relaxes about the defect, and isn't melted or annealed with it, so an impurity that was there during growth may be bonded otherwise. The search can move the defect by a bond or more, and to another place at each charge. Our plane-wave PAW DFT code relaxed each charge at fixed volume and spin, first in r²SCAN (500 eV) from distorted starts and from the neighbouring charges' structures, and then in HSE06 (450 eV) from the best of those, and at some sites also from the bond that two holes make in the cell with nothing added, at Γ. Spin–orbit coupling and zero-point motion are left out. Charged cells have Kumagai and Oba's correction, and vertical levels that of Gake et al., both in our own code, with the film's dielectric constants from perturbation theory in r²SCAN, at Γ in one to three of its cells. A carrier that is trapped away from the defect gets a point charge of its own, even in a neutral cell. Where such a neutral has one pair and no spin, the defect's point charge is shifted by the dipole of the ions' moves. With a distant carrier the correction is rough, and can be off by more than the error stated below.", "known_error": "In our tests, mostly on vacancies, H and main-group guests in oxides and nitrides, a site's thermodynamic level in HSE06 moved by 0.05 eV in VASP at the same structures (root mean square), by 0.2 in a cell four times as large, and by 0.2 with 60% more starts, which moved a mean of six sites by 0.1. Most hardly moved, and a few by 1 eV or more. Those starts moved HSE06's vertical levels by 0.4 eV, and formation energies in both HSE06 and r²SCAN by 0.2, apart from two sites in Si₃N₄. Where we compared them, HSE06's gaps of such cells lay from about 1.5 eV under measured ones (SiO₂ and AlN) to about 1 over (Nb₂O₅), so whether a level near an edge is in a real film's gap isn't settled.", "check_against_measurements": "In HSE06, eleven vertical levels in amorphous oxides were 0.9 eV from measured absorption, photoemission and detrapping energies (root mean square), which misses our bar of 0.6, though an absorption also has the attraction that these leave out. The error in a change was 1.2 eV, against 2.1 for predicting none. HSE06's thermodynamic levels in two silicate glasses failed against redox potentials in melts: under 80% of pairs were in order, and changes were worse than predicting none. A melt compensates each charge and these cells don't, and the errors follow the defect's charge, by about 1 eV for each unit.", "warnings": ["Some of these results are doubtful; see the notes after them."], "definitions": "A level is the Fermi level at which two relaxed charges are equal in energy, whatever barrier lies between them. A vertical level keeps the atoms of its first charge, and has no attraction between electron and hole. Each method's edges are its own highest filled and lowest empty levels of the same cell with nothing added. They can be tail states, and they and the film's own traps can lie on the miscoordinated atoms that a fast quench leaves. U is the level at which a charge gains an electron less that at which it loses one. It is given only at sites where every carrier is on or beside the defect, and the spin on the Ni changes in both steps with no bond between anions made or broken, so its mean needn't be the difference of the mean levels. A carrier counts as spread if under about half of it lies in a sphere of 15 atoms' volume. So small a cell can't hold a shallow, hydrogen-like state. A state with no unpaired electron is spin-restricted. Some vertical levels' final states were also tried with two unpaired electrons, of parallel or opposed spins, and the lowest that is on or beside the defect counts. Each method has its own state of each charge, which is the lowest that it found before any correction, except that one with a spread carrier has to be 0.7 eV lower to count, and one with a carrier trapped elsewhere 0.5 eV. Charges that weren't tried can be lower, as the film itself can trap further carriers. A bond is any contact within 0.45 Å of the covalent radii's sum that no third atom bridges at over 80°. But two cations, or two anions, that have two N or O neighbours in common count as bonded only if they share a filled orbital near the gap. Formation energies have the Fermi level at the method's own valence edge, and exchange atoms with fcc Ni. They leave out what the glass itself gained, where undoing the defect shows a gain. If the Ni held all the change, its formal valence would be the charge. An atom's spin or share is that in its Voronoi cell. Where a state lists contacts between the film's cations, two that have an N or O neighbour in common appear only if they share a filled orbital near the gap. A real bond can be missing from that list.", "charges_tried": ["+4", "+3", "+2", "+1", "0"], "site": "4 of 6", "place_angstrom": [9.08, 6.96, 5.37], "the_host_cells_atoms_by_number_of_bonds_in_r2scan": {"Nb": {"5": 10, "6": 20}, "O": {"2": 56, "3": 18, "4": 1}}, "structure_before_relaxing_made_from_the_r2scan_host": {"lattice_angstrom": [[11.146, -0.055, -0.08], [-0.055, 11.798, -0.099], [-0.082, -0.099, 11.873]], "positions_angstrom": {"Nb1": [10.47, 2.58, 9.52], "Nb2": [3.68, 3.13, -0.03], "Nb3": [6.65, 0.6, 6.44], "Nb4": [0.26, 9.41, 7.47], "Nb5": [9.34, 5.57, 2.59], "Nb6": [10.39, 7.79, 9.98], "Nb7": [5.37, 7.51, 9.48], "Nb8": [9.34, 8.76, 0.7], "Nb9": [3.93, 10.33, 2.14], "Nb10": [6.55, 10.57, 11.23], "Nb11": [3.1, 10.38, 9.17], "Nb12": [10.72, 11.57, 2.55], "Nb13": [5.12, 1.11, 9.78], "Nb14": [1.64, 2.27, 4.47], "Nb15": [2.14, 8.48, 4.59], "Nb16": [8.11, 5.39, 8.42], "Nb17": [1.86, 1.75, 8.07], "Nb18": [5.87, 4.78, 1.79], "Nb19": [5.63, 8.73, 5.91], "Nb20": [1.47, 5.82, 3.43], "Nb21": [4.78, 4.15, 8.22], "Nb22": [3.64, 6.84, 0.79], "Nb23": [1.7, 0.52, 11.79], "Nb24": [6.46, 5.13, 5.18], "Nb25": [0.69, 5.01, 11.75], "Nb26": [6.64, 7.96, 3.22], "Nb27": [9.17, 11.28, 8.78], "Nb28": [8.69, 2.43, 3.81], "Nb29": [9.97, 0.53, 5.99], "Nb30": [5.19, 1.92, 3.35], "O31": [2.79, 11.34, 1.15], "O32": [0.78, 3.27, 8.57], "O33": [10.88, 1.05, 7.68], "O34": [3.73, 1.15, 11.25], "O35": [7.71, 8.61, 1.93], "O36": [5.5, 10.5, 0.78], "O37": [5.22, 9.15, 3.36], "O38": [7.05, 2.05, 2.93], "O39": [9.3, 6.78, 8.54], "O40": [10.98, 8.51, 11.62], "O41": [3.54, 8.6, 1.35], "O42": [7.61, 10.67, 9.28], "O43": [3.34, 0.56, 8.66], "O44": [4.88, 2.85, 1.57], "O45": [8.71, 8.02, 10.79], "O46": [10.67, 11.26, 4.52], "O47": [3.74, 8.68, 8.97], "O48": [4.46, 7.05, 11.06], "O49": [5.46, 6.65, 2.04], "O50": [0.68, 8.82, 5.71], "O51": [0.25, 0.19, 0.81], "O52": [9.5, 3.63, 2.65], "O53": [5.95, 8.1, 7.56], "O54": [1.2, 4.05, 4.24], "O55": [2.27, 4.12, 11.06], "O56": [5.87, 1.33, 8.02], "O57": [7.53, 4.72, 1.22], "O58": [9.52, 0.96, 10.0], "O59": [4.6, 4.92, 0.31], "O60": [10.79, 3.33, 11.17], "O61": [5.64, 4.2, 3.63], "O62": [5.65, 6.83, 4.95], "O63": [2.4, 6.55, 4.9], "O64": [10.42, 2.09, 4.99], "O65": [6.57, 4.01, 8.55], "O66": [7.74, 6.12, 3.52], "O67": [3.76, 8.74, 5.72], "O68": [7.66, 5.62, 6.64], "O69": [9.22, 3.83, 8.86], "O70": [1.75, 1.43, 6.16], "O71": [8.4, 0.6, 7.42], "O72": [2.17, 2.29, 0.83], "O73": [9.35, 0.8, 2.59], "O74": [4.86, 10.95, 9.82], "O75": [3.19, 3.01, 7.8], "O76": [5.92, 10.69, 6.22], "O77": [4.64, 3.03, 10.05], "O78": [1.69, 10.52, 7.75], "O79": [6.51, 0.75, 10.94], "O80": [1.98, 6.66, 0.03], "O81": [2.07, 10.57, 10.63], "O82": [9.48, 6.91, 1.29], "O83": [2.92, 5.59, 2.27], "O84": [1.12, 1.07, 3.18], "O85": [2.67, 10.02, 3.59], "O86": [4.35, 5.82, 8.65], "O87": [4.84, 0.18, 3.02], "O88": [6.87, 6.36, 9.53], "O89": [1.31, 7.75, 3.05], "O90": [8.31, 10.37, 0.1], "O91": [0.3, 5.17, 1.65], "O92": [8.21, 0.77, 5.09], "O93": [1.15, 1.26, 10.05], "O94": [5.22, 4.37, 6.32], "O95": [7.29, 8.69, 4.86], "O96": [10.28, 9.82, 2.03], "O97": [6.2, 8.87, 10.42], "O98": [3.42, 2.43, 4.03], "O99": [10.58, 6.01, 3.82], "O100": [10.81, 5.98, 10.52], "O101": [10.35, 9.77, 9.21], "O102": [9.87, 10.46, 6.92], "O103": [5.71, 1.64, 5.25], "O104": [7.9, 3.68, 4.92], "O105": [0.57, 7.92, 8.5], "Ni106": [9.08, 6.96, 5.37]}}, "gap_in_hse06_ev": 4.3, "gap_in_r2scan_ev": 3.21, "levels": [{"charges": "+4/+3", "above_valence_edge_in_hse06_ev": 1.43, "below_conduction_edge_in_hse06_ev": 2.87, "above_valence_edge_in_r2scan_ev": 0.15, "notes_on_hse06": ["Here a carrier lies mainly on the film's atoms beyond the defect's first neighbours at charge +4, in a trap that the film has anyway or that the defect made."]}, {"charges": "+3/+2", "above_valence_edge_in_hse06_ev": 0.97, "below_conduction_edge_in_hse06_ev": 3.33, "above_valence_edge_in_r2scan_ev": 0.76, "notes_on_hse06": ["Here the spin changes on the atoms beside the Ni, and hardly on the Ni itself."]}, {"charges": "+2/+1", "above_valence_edge_in_hse06_ev": 3.71, "below_conduction_edge_in_hse06_ev": 0.59, "above_valence_edge_in_r2scan_ev": 2.96}, {"charges": "+1/0", "above_valence_edge_in_hse06_ev": 4.21, "below_conduction_edge_in_hse06_ev": 0.09, "above_valence_edge_in_r2scan_ev": 2.99}, {"charges": "+4/+2", "above_valence_edge_in_hse06_ev": 1.2, "below_conduction_edge_in_hse06_ev": 3.1, "above_valence_edge_in_r2scan_ev": 0.46, "notes_on_hse06": ["Here a carrier lies mainly on the film's atoms beyond the defect's first neighbours at charge +4, in a trap that the film has anyway or that the defect made."]}], "vertical_levels": [{"from_charge": "+3", "to_charge": "+2", "above_valence_edge_in_hse06_ev": 2.64, "below_conduction_edge_in_hse06_ev": 1.66}, {"from_charge": "+2", "to_charge": "+3", "above_valence_edge_in_hse06_ev": -0.42, "below_conduction_edge_in_hse06_ev": 4.72, "notes_on_hse06": ["Here it lies within the valence band."]}, {"from_charge": "+1", "to_charge": "+2", "above_valence_edge_in_hse06_ev": 2.21, "below_conduction_edge_in_hse06_ev": 2.09}, {"from_charge": "0", "to_charge": "+1", "above_valence_edge_in_hse06_ev": 2.83, "below_conduction_edge_in_hse06_ev": 1.47}], "u_by_charge_in_hse06_ev": {"+1": 0.5}, "states_in_hse06": [{"charge": "+4", "unpaired_electrons": 2, "carriers": "some trapped elsewhere in the film", "lowest_of_the_charges_tried_at_fermi_levels": "below 1.20 eV", "formation_energy_in_r2scan_ev": -5.14, "correction_included_in_hse06_ev": 1.19, "bonds_of_the_added_Ni": "O at 1.97, O at 2.01, O at 2.03, O at 2.04 Å", "new_bonds_between_anions": ["O39–O88 at 1.44 Å"], "atoms_with_most_spin": [{"atom": "Ni106", "spin": 1.77}], "trapped_pairs": [{"what": "two holes, in a new bond", "mainly_on": [{"atom": "O39", "from_the_added_atom_angstrom": 3.8, "bonds": "O at 1.44, Nb at 1.98, Nb at 2.30 Å"}, {"atom": "O88", "from_the_added_atom_angstrom": 4.6, "bonds": "O at 1.44, Nb at 1.98, Nb at 2.39 Å"}]}], "other_minima": [{"uncorrected_energy_over_this_in_hse06_ev": 0.9, "unpaired_electrons": 2, "carriers": "on or beside the defect"}, {"uncorrected_energy_over_this_in_hse06_ev": 0.91, "unpaired_electrons": 4, "carriers": "on or beside the defect"}, {"uncorrected_energy_over_this_in_hse06_ev": 1.33, "unpaired_electrons": 0, "carriers": "on or beside the defect"}], "unpaired_electrons_tried_in_either_method": [0, 2, 4], "starts": {"HSE06": 4, "r²SCAN": 22}, "largest_force_ev_per_angstrom": 0.036, "relaxed_positions_of_atoms_that_moved_over_0.15_angstrom": {"Nb1": [10.59, 2.62, 9.77], "Nb4": [0.01, 9.28, 7.43], "Nb5": [9.41, 5.49, 2.45], "Nb6": [10.13, 7.92, 10.08], "Nb7": [5.25, 7.67, 9.39], "Nb8": [9.28, 8.85, 0.85], "Nb14": [1.74, 2.38, 4.36], "Nb16": [8.12, 5.06, 8.23], "Nb18": [5.96, 4.62, 1.76], "Nb22": [3.79, 6.82, 0.76], "Nb24": [6.35, 5.0, 5.17], "Nb25": [0.74, 5.26, 11.75], "O33": [11.12, 0.79, 7.54], "O37": [5.37, 9.1, 3.62], "O39": [8.49, 6.92, 8.81], "O40": [10.86, 8.63, 11.62], "O41": [3.76, 8.5, 1.47], "O43": [3.13, 0.51, 8.58], "O45": [8.57, 8.01, 10.98], "O48": [4.65, 7.03, 11.09], "O49": [5.54, 6.51, 2.07], "O55": [2.25, 4.18, 11.2], "O57": [7.67, 4.75, 1.32], "O60": [10.78, 3.54, 11.29], "O68": [7.9, 5.64, 6.43], "O69": [9.38, 3.86, 8.83], "O70": [1.88, 1.74, 6.1], "O75": [3.18, 3.13, 7.93], "O76": [6.09, 10.59, 6.21], "O78": [1.63, 10.07, 7.89], "O80": [2.08, 6.79, 0.01], "O88": [7.28, 6.4, 9.41], "O91": [0.23, 5.37, 1.67], "O93": [1.06, 1.39, 10.19], "O95": [7.47, 8.32, 4.94], "O97": [6.23, 8.9, 10.27], "O98": [3.48, 2.48, 3.84], "O99": [10.34, 6.08, 3.94], "O100": [10.85, 6.13, 10.48], "O102": [9.72, 10.38, 6.92], "O104": [7.79, 3.58, 4.96], "O105": [-0.33, 7.69, 8.21], "Ni106": [8.83, 6.85, 5.07]}}, {"charge": "+3", "unpaired_electrons": 3, "carriers": "on or beside the defect", "formation_energy_in_r2scan_ev": -4.99, "correction_included_in_hse06_ev": 0.74, "bonds_of_the_added_Ni": "O at 1.94, O at 1.96, O at 1.98, O at 2.02 Å", "atoms_with_most_spin": [{"atom": "Ni106", "spin": 1.79}, {"atom": "O95", "spin": 0.8, "from_the_added_atom_angstrom": 2.0, "bonds": "Ni at 1.98, Nb at 2.20, Nb at 2.27 Å"}, {"atom": "O62", "spin": 0.24, "from_the_added_atom_angstrom": 3.1, "bonds": "Nb at 1.99, Nb at 2.07, Nb at 2.32 Å"}], "other_minima": [{"uncorrected_energy_over_this_in_hse06_ev": 0.03, "unpaired_electrons": 1}, {"uncorrected_energy_over_this_in_hse06_ev": 0.19, "unpaired_electrons": 1}, {"uncorrected_energy_over_this_in_hse06_ev": 2.06, "unpaired_electrons": 1, "carriers": "some trapped elsewhere in the film"}, {"uncorrected_energy_over_this_in_hse06_ev": 2.09, "unpaired_electrons": 3, "carriers": "some trapped elsewhere in the film"}], "unpaired_electrons_tried_in_either_method": [1, 3], "starts": {"HSE06": 8, "r²SCAN": 17}, "largest_force_ev_per_angstrom": 0.029, "relaxed_positions_of_atoms_that_moved_over_0.15_angstrom": {"Nb1": [10.29, 2.75, 9.75], "Nb3": [6.72, 0.47, 6.42], "Nb5": [9.49, 5.48, 2.38], "Nb12": [10.61, 11.66, 2.46], "Nb17": [1.7, 1.71, 8.11], "Nb18": [6.07, 4.4, 2.0], "Nb21": [4.46, 4.23, 8.13], "Nb22": [3.86, 6.72, 0.95], "Nb24": [6.29, 4.83, 5.65], "Nb25": [0.86, 5.21, 11.78], "Nb26": [6.71, 7.68, 3.18], "Nb28": [8.62, 2.43, 3.96], "Nb29": [9.98, 0.38, 5.91], "Nb30": [5.19, 1.76, 3.42], "O32": [0.31, 3.09, 8.46], "O33": [11.16, 0.53, 7.48], "O37": [5.58, 8.99, 3.81], "O38": [6.99, 2.42, 2.89], "O39": [9.27, 6.67, 8.67], "O41": [3.93, 8.45, 1.58], "O44": [4.96, 2.7, 1.59], "O46": [10.56, 11.17, 4.41], "O47": [3.65, 8.62, 9.23], "O48": [4.57, 6.89, 11.17], "O49": [5.64, 6.41, 2.19], "O52": [9.57, 3.6, 2.93], "O53": [5.79, 8.04, 7.62], "O55": [2.39, 4.22, 11.17], "O57": [7.75, 4.69, 1.43], "O59": [4.75, 4.81, 0.57], "O60": [10.85, 3.55, 11.29], "O61": [5.65, 4.3, 3.85], "O62": [5.92, 6.72, 5.14], "O64": [10.34, 2.03, 5.11], "O65": [6.4, 4.22, 7.63], "O66": [8.05, 6.17, 3.53], "O68": [7.96, 5.75, 6.49], "O69": [8.88, 3.86, 9.17], "O70": [1.86, 1.64, 6.15], "O74": [4.87, 10.98, 9.66], "O75": [2.86, 3.19, 8.04], "O76": [6.13, 10.53, 6.21], "O77": [4.78, 3.1, 9.92], "O78": [1.87, 10.31, 7.73], "O80": [2.14, 6.75, 0.26], "O83": [2.93, 5.61, 2.43], "O85": [2.9, 9.96, 3.62], "O86": [4.12, 5.85, 8.69], "O87": [5.05, 0.03, 3.01], "O88": [6.71, 6.17, 9.45], "O93": [1.12, 1.38, 10.15], "O94": [4.52, 4.48, 6.2], "O95": [7.65, 8.12, 5.12], "O96": [10.18, 9.92, 1.91], "O98": [3.44, 2.33, 3.85], "O100": [11.12, 6.13, 10.46], "O101": [10.48, 9.86, 9.23], "O102": [9.72, 10.28, 6.9], "O104": [7.73, 3.51, 5.18], "O105": [0.34, 7.9, 8.28], "Ni106": [9.02, 6.68, 5.13]}}, {"charge": "+2", "unpaired_electrons": 2, "carriers": "on or beside the defect", "lowest_of_the_charges_tried_at_fermi_levels": "above 1.20 eV and below 3.71 eV", "formation_energy_in_r2scan_ev": -4.23, "correction_included_in_hse06_ev": 0.42, "bonds_of_the_added_Ni": "O at 1.94, O at 1.95, O at 2.01, O at 2.13 Å", "atoms_with_most_spin": [{"atom": "Ni106", "spin": 1.77}], "unpaired_electrons_tried_in_either_method": [0, 2], "starts": {"HSE06": 1, "r²SCAN": 17}, "largest_force_ev_per_angstrom": 0.029, "relaxed_positions_of_atoms_that_moved_over_0.15_angstrom": {"Nb1": [10.16, 2.75, 9.68], "Nb3": [6.7, 0.46, 6.39], "Nb4": [0.24, 9.67, 7.45], "Nb5": [9.42, 5.5, 2.38], "Nb16": [8.02, 5.48, 8.32], "Nb17": [1.73, 1.67, 8.13], "Nb18": [5.96, 4.58, 1.97], "Nb19": [5.67, 8.56, 5.89], "Nb20": [1.4, 5.89, 3.55], "Nb21": [4.44, 4.22, 8.15], "Nb22": [3.73, 6.76, 0.93], "Nb24": [6.14, 4.83, 5.63], "Nb25": [0.78, 5.16, 11.75], "Nb26": [6.7, 7.84, 3.13], "Nb28": [8.62, 2.43, 4.0], "Nb29": [9.95, 0.31, 5.9], "O32": [0.18, 2.9, 8.37], "O33": [11.18, 0.24, 7.45], "O37": [5.41, 9.05, 3.59], "O41": [3.79, 8.5, 1.49], "O45": [8.75, 8.07, 10.65], "O46": [10.55, 11.12, 4.4], "O47": [3.7, 8.64, 9.15], "O48": [4.52, 6.92, 11.15], "O49": [5.56, 6.49, 2.18], "O50": [0.71, 9.05, 5.7], "O52": [9.5, 3.63, 2.91], "O57": [7.65, 4.69, 1.4], "O59": [4.64, 4.87, 0.54], "O60": [10.79, 3.52, 11.21], "O61": [5.63, 4.18, 3.81], "O62": [5.66, 6.55, 5.2], "O63": [2.23, 6.58, 5.05], "O64": [10.3, 1.98, 5.16], "O65": [6.34, 4.28, 7.63], "O66": [7.96, 6.21, 3.47], "O68": [7.87, 5.79, 6.43], "O69": [8.81, 3.89, 9.08], "O70": [1.84, 1.65, 6.19], "O75": [2.76, 3.19, 8.16], "O76": [6.07, 10.54, 6.19], "O77": [4.78, 3.11, 9.91], "O78": [1.96, 10.38, 7.71], "O80": [2.05, 6.74, 0.2], "O82": [9.41, 6.92, 1.15], "O83": [2.86, 5.67, 2.43], "O84": [1.02, 1.06, 3.31], "O85": [2.81, 9.99, 3.63], "O86": [4.15, 5.86, 8.66], "O87": [4.99, 0.07, 3.03], "O88": [6.74, 6.23, 9.42], "O92": [8.13, 0.6, 5.01], "O94": [4.41, 4.29, 6.23], "O95": [7.46, 8.29, 4.93], "O96": [10.18, 9.9, 1.87], "O98": [3.44, 2.38, 3.88], "O99": [10.43, 6.11, 3.87], "O100": [11.07, 6.1, 10.4], "O101": [10.44, 9.93, 9.25], "O102": [9.59, 10.2, 6.88], "O104": [7.72, 3.52, 5.16], "O105": [0.39, 8.06, 8.29], "Ni106": [8.83, 6.82, 5.09]}}, {"charge": "+1", "unpaired_electrons": 1, "carriers": "on or beside the defect", "lowest_of_the_charges_tried_at_fermi_levels": "above 3.71 eV and below 4.21 eV", "formation_energy_in_r2scan_ev": -1.27, "correction_included_in_hse06_ev": 0.18, "bonds_of_the_added_Ni": "O at 1.92, O at 1.95, O at 2.05 Å", "atoms_with_most_spin": [{"atom": "Ni106", "spin": 0.98}], "other_minima": [{"uncorrected_energy_over_this_in_hse06_ev": 0.12, "unpaired_electrons": 3, "carriers": "some trapped elsewhere in the film"}, {"uncorrected_energy_over_this_in_hse06_ev": 0.11, "unpaired_electrons": 1, "carriers": "some trapped elsewhere in the film"}, {"uncorrected_energy_over_this_in_hse06_ev": 0.2, "unpaired_electrons": 1}], "unpaired_electrons_tried_in_either_method": [1, 3], "starts": {"HSE06": 5, "r²SCAN": 16}, "largest_force_ev_per_angstrom": 0.025, "relaxed_positions_of_atoms_that_moved_over_0.15_angstrom": {"Nb1": [10.16, 2.72, 9.74], "Nb7": [5.22, 7.51, 9.54], "Nb16": [7.93, 5.4, 8.4], "Nb17": [1.63, 1.68, 8.17], "Nb18": [5.92, 4.68, 1.96], "Nb21": [4.36, 4.23, 8.14], "Nb24": [6.13, 4.86, 5.64], "Nb28": [8.61, 2.44, 4.02], "Nb29": [9.94, 0.35, 5.93], "O32": [0.2, 3.07, 8.49], "O33": [11.09, 0.55, 7.51], "O39": [9.19, 6.64, 8.65], "O47": [3.66, 8.66, 9.11], "O49": [5.52, 6.57, 2.18], "O52": [9.46, 3.68, 2.94], "O57": [7.6, 4.72, 1.42], "O59": [4.66, 4.9, 0.46], "O60": [10.75, 3.46, 11.3], "O61": [5.68, 4.22, 3.81], "O62": [5.68, 6.6, 5.23], "O64": [10.29, 2.01, 5.15], "O65": [6.27, 4.23, 7.66], "O66": [7.96, 6.31, 3.5], "O68": [7.83, 5.71, 6.51], "O69": [8.75, 3.82, 9.16], "O70": [1.84, 1.65, 6.21], "O72": [2.31, 2.31, 0.9], "O75": [2.74, 3.19, 8.15], "O77": [4.74, 3.11, 9.93], "O78": [1.76, 10.31, 7.76], "O86": [4.07, 5.89, 8.64], "O88": [6.63, 6.17, 9.47], "O92": [8.14, 0.62, 5.05], "O94": [4.38, 4.35, 6.22], "O95": [7.25, 8.55, 4.92], "O96": [10.22, 9.92, 1.91], "O100": [10.96, 6.05, 10.48], "O102": [9.71, 10.25, 6.89], "O103": [5.64, 1.5, 5.26], "O104": [7.7, 3.49, 5.2], "O105": [0.31, 7.82, 8.3], "Ni106": [9.14, 6.06, 5.15]}}, {"charge": "0", "unpaired_electrons": 0, "carriers": "on or beside the defect", "lowest_of_the_charges_tried_at_fermi_levels": "above 4.21 eV", "formation_energy_in_r2scan_ev": 1.72, "bonds_of_the_added_Ni": "O at 1.85, O at 1.85 Å", "other_minima": [{"uncorrected_energy_over_this_in_hse06_ev": -0.22, "unpaired_electrons": 2, "carriers": "some trapped elsewhere in the film"}], "unpaired_electrons_tried_in_either_method": [0, 2], "starts": {"HSE06": 3, "r²SCAN": 20}, "largest_force_ev_per_angstrom": 0.025, "relaxed_positions_of_atoms_that_moved_over_0.15_angstrom": {"Nb1": [10.4, 2.66, 9.8], "Nb5": [9.44, 5.72, 2.62], "Nb16": [7.99, 5.28, 8.48], "Nb18": [6.01, 4.67, 1.79], "Nb19": [5.76, 8.63, 5.75], "Nb21": [4.64, 4.19, 8.27], "Nb22": [3.82, 6.84, 0.79], "Nb24": [6.35, 4.95, 5.22], "Nb25": [0.74, 5.15, 11.88], "Nb26": [6.8, 7.76, 3.09], "O32": [0.54, 3.19, 8.62], "O33": [11.04, 0.77, 7.55], "O35": [7.62, 8.58, 1.73], "O37": [5.47, 9.01, 3.52], "O39": [9.26, 6.59, 8.65], "O41": [3.74, 8.58, 1.41], "O52": [9.46, 3.77, 2.79], "O55": [2.22, 4.12, 11.24], "O56": [5.86, 1.18, 8.0], "O57": [7.35, 4.33, 0.8], "O60": [10.76, 3.44, 11.39], "O61": [5.6, 4.04, 3.7], "O62": [5.76, 6.7, 4.92], "O65": [6.42, 3.97, 8.61], "O66": [7.46, 5.72, 3.04], "O67": [3.93, 8.68, 5.69], "O68": [7.6, 5.46, 6.7], "O69": [9.07, 3.77, 9.1], "O70": [1.82, 1.62, 6.18], "O75": [3.02, 3.11, 7.98], "O76": [6.15, 10.57, 6.08], "O80": [2.05, 6.69, 0.19], "O83": [2.96, 5.67, 2.41], "O85": [2.88, 10.02, 3.66], "O87": [5.01, 0.12, 3.0], "O89": [1.45, 7.83, 3.1], "O91": [0.28, 5.33, 1.82], "O94": [5.07, 4.32, 6.37], "O95": [7.61, 8.36, 4.8], "O99": [10.57, 6.31, 3.97], "O100": [10.96, 6.03, 10.53], "O105": [0.38, 7.85, 8.34], "Ni106": [9.14, 7.37, 4.47]}}], "notes_on_the_results": {"warnings": ["A later check found that this learned potential's quench tends to leave Nb₂O₅ too open. We haven't tested how that affects the defects."]}}